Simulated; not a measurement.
{"material": "amorphous SiO₂/largely crystalline HfO₂ with an oxide layer of 50% Mg and 50% Sc, at 10.9×10¹⁴ cations/cm²", "family": "thinner and thicker dipole layers between amorphous silica and largely crystalline hafnia", "design": {"dopant": "Sc", "codopant": "Mg", "share": 50, "cations": 12}, "added_cations_1e14_per_cm2": {"Mg": 5.44, "Sc": 5.44}, "method": "Learned potentials made this structure. NEP89 quenched the two films, and PET-MAD relaxed them, and then, with every mass set to 25 u, melted the middle of the stack at 5000 K, held it at 3200 K for 4.5 ps, cooled it to 1400 K in 9 ps and then to 100 K, and relaxed it. r²SCAN at 500 eV (PAW, Γ point, dipole correction) then relaxed it for up to 12 steps, towards 0.12 eV/Å. Atoms tagged 0 stayed where the potentials put them, and those tagged 2 moved as one body. The undoped stacks' and crystalline oxides' values were calculated beforehand in the DFT code, with the same PAW files. A threshold shift is the vacuum step of a blank, which is the same stack with a layer of HfO₂, less this stack's. The blank's layer has as many cations as this one. What HSE06 adds to the blank is taken from a blank with eight. No cell was tested for whether bonds still join the silica to the hafnia.", "check_against_measurements": "At this dose the method failed its check. With La, Al and Y, mean shifts from the blank were 0.37 V off, where predicting no shift gives 0.29, though the three came out in the measured order. From the stack with no layer, which wasn't the check's zero, they were 0.20 V off. The measured values were interpolated or scaled from other doses, and the other elements and quantities are unchecked at this one. Measured with Mg alone, in other stacks: −0.2 V (Ritzenthaler et al., ICICDT 2015) and −0.5 V (Sato et al., VLSI Symposium 2008), both at unknown doses. Measured with Sc alone, in other stacks: −0.05 V for a whole film of its oxide, with fixed charge taken out (Adachi et al., ECS Transactions 11(4), 157, 2007).", "limits": "There is no silicon channel, gate metal or fixed charge, and the layer was put at the interface by hand. The potentials have no explicit long-range electrostatics. PET-MAD's energies favour large dipoles more than r²SCAN's do, so it probably exaggerates differences between layers. The slab's free faces can set its gap. The melt's height is fixed by an assumed volume for each oxide, which the added thickness mostly repeats.", "note": "This is one small glass. Its step scatters from glass to glass by 0.6 to 1.2 V, depending on the layer, so only the mean of many is a prediction. A state's shares are as the DFT code divides it among the atoms, and another division would give other shares.", "zero_of_the_shifts": "The blank only adds HfO₂ to HfO₂, which should shift nothing, yet its vacuum step lies 0.41 ± 0.05 V from that of the stack with no layer, for an unknown cause. So the zero of these shifts is unsure by about that much, and those from the blank were mostly more negative than the measured ones.", "threshold_shift_of_all_cells_V": {"mean": -0.558, "standard_error": 0.078, "cells": 127, "mean_from_the_stack_with_no_layer": -0.146}, "r2SCAN": {"vacuum_step_hafnia_less_silica_eV": -0.891, "slab_gap_eV": 4.29, "highest_filled_state_shares": {"O": 0.95, "Si": 0.0, "Hf": 0.04, "Mg": 0.0, "Sc": 0.0}, "lowest_empty_state_shares": {"O": 0.27, "Si": 0.01, "Hf": 0.13, "Mg": 0.0, "Sc": 0.59}, "threshold_shift_V": -0.938, "largest_force_left_eV_per_angstrom": 0.072, "dopants": {"Mg": {"effective_coordination_number": 4.02, "oxygen_bond_angstrom": 2.021, "share_of_its_oxygens_on_Si": 0.76, "share_of_its_oxygens_on_Hf": 0.38}, "Sc": {"effective_coordination_number": 5.13, "oxygen_bond_angstrom": 2.094, "share_of_its_oxygens_on_Si": 0.28, "share_of_its_oxygens_on_Hf": 0.76}}, "Si_O_Si_bridges": 39, "oxygens_on_one_Si": 18, "O_O_bonds": 0}, "structure_from_the_learned_potentials": {"cell_angstrom": [10.5, 10.5, 29.0], "elements": "O Si O O O O Si O O O Si O O O Si O O Si O Si O Si O O O Si O Si Si O Si Si O O O O Si O O O O O Si O O O O O Si Si Si Si O O O O O O O O Si O O Si Si Si O O Si O Si O O Hf O Hf Hf Hf Hf O Hf O Hf Hf O O Hf O Hf O Hf O Hf O O Hf O O O Hf O Hf O O O O O O O O O O Hf O O O O O O O O O O O Hf Hf Hf O Hf O O Hf O O O O Hf O Hf O Hf O O O Mg Mg O O O O Mg Sc O O O Sc Mg O Sc Sc O O Sc O O O O Sc Mg O Mg", "tags": "010100001001101001000101011101000010001111011110110101011011111010010011112211221221121212112222111112212221122121222111122212211112121112222121111111111111111111111111111", "positions_angstrom": [[2.121, 7.28, 5.055], [6.617, 8.352, 9.733], [10.264, 1.556, 7.79], [1.063, 3.879, 15.438], [2.691, 8.242, 7.544], [8.355, 8.876, 6.609], [4.831, 10.38, 5.938], [0.05, 10.174, 5.829], [7.604, 8.5, 12.629], [6.27, 8.581, 8.177], [0.687, 0.964, 6.566], [2.724, 8.597, 11.476], [1.342, 2.565, 9.753], [10.127, 7.461, 5.426], [1.206, 8.274, 11.014], [0.096, 8.623, 7.842], [5.405, 4.219, 6.205], [6.048, 5.336, 9.885], [1.073, 3.748, 7.395], [0.381, 2.865, 8.549], [3.674, 9.359, 5.36], [3.256, 1.293, 11.257], [3.021, 3.514, 5.532], [6.806, 6.768, 10.137], [0.8, 4.905, 5.071], [1.761, 5.358, 15.444], [9.254, 3.515, 11.864], [8.828, 2.934, 13.426], [0.868, 6.426, 5.639], [7.167, 4.158, 10.111], [1.425, 3.586, 5.819], [3.498, 0.993, 8.161], [4.831, 1.484, 5.464], [4.603, 10.494, 7.531], [8.037, 9.064, 9.985], [6.742, 6.724, 6.448], [9.913, 8.779, 6.379], [4.023, 2.496, 7.763], [3.335, 0.684, 9.74], [4.9, 4.21, 13.3], [4.868, 8.49, 13.076], [9.712, 7.123, 14.573], [6.857, 8.356, 6.691], [4.809, 5.137, 10.907], [4.181, 2.606, 11.319], [9.604, 3.717, 9.195], [0.318, 7.325, 12.086], [1.055, 6.288, 7.257], [3.997, 4.123, 11.9], [8.512, 3.213, 10.317], [1.317, 7.613, 8.147], [0.557, 7.48, 13.743], [0.813, 2.128, 5.416], [0.131, 9.46, 10.782], [2.126, 0.716, 7.309], [4.128, 0.177, 12.167], [7.188, 2.646, 13.398], [6.137, 9.443, 5.695], [1.822, 1.389, 12.024], [1.372, 7.324, 9.71], [4.248, 9.102, 11.708], [5.04, 2.141, 14.943], [9.024, 3.979, 14.653], [5.452, 5.758, 6.818], [6.438, 8.329, 13.635], [3.242, 7.932, 6.027], [4.287, 6.706, 6.211], [5.276, 8.882, 10.507], [4.372, 2.923, 6.22], [5.309, 5.519, 8.425], [5.955, 3.314, 14.26], [1.735, 6.417, 14.175], [9.67, 6.868, 18.379], [4.311, 5.778, 18.778], [2.582, 3.348, 21.924], [4.333, 4.762, 22.41], [2.654, 2.579, 15.896], [9.619, 3.099, 19.691], [4.332, 10.009, 22.423], [6.087, 5.874, 22.13], [6.072, 8.32, 19.885], [9.581, 3.344, 21.928], [0.832, 4.759, 22.41], [2.538, 8.47, 19.878], [5.994, 4.553, 18.38], [2.582, 0.622, 22.127], [9.616, 8.285, 19.872], [4.331, 8.635, 23.895], [0.582, 0.301, 18.015], [7.829, 3.386, 23.883], [6.101, 8.128, 16.496], [7.886, 1.958, 20.08], [9.583, 2.093, 23.512], [2.582, 8.596, 21.94], [4.329, 3.39, 23.881], [0.834, 10.007, 22.423], [6.428, 6.918, 14.42], [5.894, 7.038, 18.26], [2.567, 9.939, 18.36], [2.601, 3.083, 19.738], [0.925, 7.216, 20.087], [7.834, 4.76, 22.413], [0.832, 6.194, 23.941], [7.797, 9.751, 20.311], [4.333, 0.951, 23.94], [6.08, 3.349, 21.926], [6.08, 8.597, 21.94], [9.654, 4.284, 18.054], [7.911, 4.464, 20.195], [0.833, 0.949, 23.942], [0.835, 3.388, 23.881], [9.323, 1.619, 17.961], [2.583, 7.34, 23.519], [6.396, 4.46, 15.284], [7.838, 6.193, 23.944], [9.582, 0.616, 22.132], [6.085, 0.622, 22.13], [7.792, 7.227, 20.022], [0.95, 1.926, 19.405], [4.327, 7.194, 20.247], [0.717, 9.74, 20.162], [9.584, 5.872, 22.126], [9.581, 8.593, 21.939], [4.333, 6.195, 23.939], [6.111, 3.118, 19.78], [7.831, 10.007, 22.425], [6.083, 2.097, 23.511], [0.924, 1.562, 16.445], [4.445, 0.513, 18.419], [4.34, 4.462, 20.325], [3.288, 2.069, 17.682], [2.584, 2.098, 23.509], [4.313, 1.945, 19.96], [2.581, 5.874, 22.125], [2.622, 4.598, 18.406], [4.362, 7.318, 16.024], [7.807, 0.491, 18.698], [7.833, 0.948, 23.945], [9.584, 7.34, 23.519], [0.833, 8.635, 23.895], [6.084, 7.343, 23.521], [2.824, 7.272, 18.246], [7.828, 8.634, 23.897], [4.285, 9.995, 16.424], [9.969, 3.088, 16.372], [7.988, 5.724, 14.973], [8.342, 1.646, 10.209], [6.175, 1.626, 18.226], [0.984, 9.045, 13.846], [3.276, 4.728, 15.612], [1.02, 3.256, 11.52], [4.632, 0.237, 14.599], [2.457, 4.394, 12.129], [7.85, 7.021, 16.585], [6.268, 9.546, 18.127], [9.882, 7.733, 16.592], [9.274, 0.074, 9.713], [0.834, 9.152, 16.651], [0.984, 0.543, 13.714], [0.862, 5.718, 18.666], [9.334, 9.53, 18.178], [6.392, 9.46, 14.855], [2.766, 8.545, 16.699], [1.03, 6.264, 16.592], [4.43, 9.767, 20.157], [0.783, 4.369, 20.272], [2.728, 1.026, 14.598], [7.787, 5.797, 18.566], [4.846, 5.711, 14.892], [9.819, 1.664, 13.664], [9.037, 8.337, 11.495]]}, "structure_after_r2SCAN": {"cell_angstrom": [10.5, 10.5, 29.0], "elements": "O Si O O O O Si O O O Si O O O Si O O Si O Si O Si O O O Si O Si Si O Si Si O O O O Si O O O O O Si O O O O O Si Si Si Si O O O O O O O O Si O O Si Si Si O O Si O Si O O Hf O Hf Hf Hf Hf O Hf O Hf Hf O O Hf O Hf O Hf O Hf O O Hf O O O Hf O Hf O O O O O O O O O O Hf O O O O O O O O O O O Hf Hf Hf O Hf O O Hf O O O O Hf O Hf O Hf O O O Mg Mg O O O O Mg Sc O O O Sc Mg O Sc Sc O O Sc O O O O Sc Mg O Mg", "tags": "010100001001101001000101011101000010001111011110110101011011111010010011112211221221121212112222111112212221122121222111122212211112121112222121111111111111111111111111111", "positions_angstrom": [[2.121, 7.28, 5.055], [6.712, 8.429, 9.71], [10.264, 1.556, 7.79], [1.277, 4.068, 15.359], [2.691, 8.242, 7.544], [8.355, 8.876, 6.609], [4.831, 10.38, 5.938], [0.05, 10.174, 5.829], [7.719, 8.682, 12.468], [6.27, 8.581, 8.177], [0.687, 0.964, 6.566], [2.854, 8.703, 11.367], [1.289, 2.548, 9.784], [10.127, 7.461, 5.426], [1.325, 8.425, 10.93], [0.096, 8.623, 7.842], [5.405, 4.219, 6.205], [6.084, 5.41, 9.872], [1.073, 3.748, 7.395], [0.381, 2.865, 8.549], [3.674, 9.359, 5.36], [3.34, 1.345, 11.27], [3.021, 3.514, 5.532], [6.84, 6.842, 10.122], [0.8, 4.905, 5.071], [1.972, 5.548, 15.327], [9.341, 3.654, 11.778], [8.982, 3.127, 13.352], [0.868, 6.426, 5.639], [7.208, 4.238, 10.093], [1.425, 3.586, 5.819], [3.498, 0.993, 8.161], [4.831, 1.484, 5.464], [4.603, 10.494, 7.531], [8.149, 9.136, 9.854], [6.742, 6.724, 6.448], [9.913, 8.779, 6.379], [4.023, 2.496, 7.763], [3.347, 0.724, 9.75], [5.042, 4.248, 13.25], [4.999, 8.502, 12.978], [9.918, 7.374, 14.514], [6.857, 8.356, 6.691], [4.862, 5.222, 10.914], [4.263, 2.663, 11.262], [9.606, 3.771, 9.101], [0.439, 7.548, 12.056], [1.055, 6.288, 7.257], [4.083, 4.164, 11.882], [8.558, 3.3, 10.27], [1.317, 7.613, 8.147], [0.762, 7.714, 13.683], [0.813, 2.128, 5.416], [0.262, 9.597, 10.625], [2.126, 0.716, 7.309], [4.262, 0.255, 12.164], [7.364, 2.773, 13.392], [6.137, 9.443, 5.695], [1.942, 1.449, 12.083], [1.418, 7.357, 9.71], [4.367, 9.194, 11.659], [5.29, 2.311, 15.022], [9.215, 4.232, 14.514], [5.452, 5.758, 6.818], [6.583, 8.477, 13.5], [3.242, 7.932, 6.027], [4.287, 6.706, 6.211], [5.407, 9.045, 10.466], [4.372, 2.923, 6.22], [5.309, 5.519, 8.425], [6.142, 3.464, 14.243], [1.926, 6.61, 14.06], [9.887, 6.952, 18.263], [4.53, 5.867, 18.65], [2.813, 3.407, 21.789], [4.563, 4.821, 22.275], [2.901, 2.796, 15.828], [9.846, 3.185, 19.549], [4.563, 10.069, 22.288], [6.317, 5.933, 21.994], [6.29, 8.395, 19.747], [9.812, 3.404, 21.793], [1.063, 4.819, 22.275], [2.764, 8.551, 19.745], [6.221, 4.645, 18.264], [2.813, 0.681, 21.992], [9.844, 8.368, 19.747], [4.562, 8.695, 23.76], [0.807, 0.411, 17.864], [8.059, 3.446, 23.747], [6.294, 8.273, 16.366], [8.119, 2.035, 19.962], [9.814, 2.153, 23.377], [2.812, 8.655, 21.805], [4.56, 3.449, 23.746], [1.064, 10.067, 22.288], [6.648, 7.084, 14.308], [6.075, 7.142, 18.096], [2.781, 10.035, 18.244], [2.83, 3.17, 19.602], [1.16, 7.29, 19.95], [8.065, 4.819, 22.278], [1.063, 6.253, 23.806], [8.031, 9.821, 20.175], [4.564, 1.01, 23.805], [6.31, 3.409, 21.791], [6.311, 8.657, 21.805], [9.885, 4.373, 17.909], [8.149, 4.54, 20.048], [1.064, 1.009, 23.806], [1.066, 3.448, 23.745], [9.559, 1.702, 17.842], [2.813, 7.4, 23.384], [6.584, 4.671, 15.188], [8.069, 6.253, 23.808], [9.813, 0.676, 21.997], [6.315, 0.682, 21.994], [8.0, 7.303, 19.874], [1.181, 2.011, 19.252], [4.561, 7.256, 20.133], [0.934, 9.815, 20.027], [9.814, 5.931, 21.99], [9.811, 8.653, 21.803], [4.563, 6.254, 23.804], [6.336, 3.198, 19.651], [8.062, 10.067, 22.29], [6.314, 2.157, 23.375], [1.115, 1.665, 16.192], [4.656, 0.602, 18.311], [4.554, 4.532, 20.181], [3.452, 2.152, 17.593], [2.814, 2.158, 23.374], [4.532, 2.019, 19.843], [2.812, 5.934, 21.99], [2.845, 4.678, 18.241], [4.559, 7.483, 15.856], [8.032, 0.584, 18.583], [8.063, 1.008, 23.81], [9.815, 7.4, 23.384], [1.063, 8.695, 23.76], [6.315, 7.402, 23.386], [3.077, 7.374, 18.118], [8.058, 8.693, 23.761], [4.505, 10.114, 16.325], [10.181, 3.238, 16.196], [8.192, 5.929, 14.862], [8.417, 1.728, 10.206], [6.394, 1.717, 18.124], [1.248, 9.257, 13.791], [3.49, 4.926, 15.491], [1.096, 3.246, 11.567], [4.859, 0.44, 14.537], [2.546, 4.412, 12.151], [8.064, 7.198, 16.479], [6.502, 9.649, 17.994], [10.073, 7.912, 16.516], [9.365, 0.199, 9.592], [1.062, 9.317, 16.498], [1.169, 0.759, 13.915], [1.076, 5.807, 18.528], [9.57, 9.616, 18.04], [6.554, 9.622, 14.698], [2.976, 8.649, 16.571], [1.269, 6.462, 16.48], [4.66, 9.837, 20.018], [1.009, 4.444, 20.13], [3.018, 1.288, 14.522], [8.008, 5.89, 18.431], [5.039, 5.897, 14.726], [10.013, 1.904, 13.633], [9.191, 8.511, 11.385]]}, "run_times": ["melt and quench of 2 cells with the learned potential PET-MAD, 64 runs (171 atoms): 2,186 to 6,576 s each on 4 vCPUs (AMD EPYC, Intel Xeon).", "r²SCAN relaxation, 127 runs (171 atoms): 106 to 808 s each on 16 vCPUs (AMD EPYC, Intel Xeon).", "HSE06 single point, 4 runs (171 atoms): 643 to 748 s each on 16 vCPUs (AMD EPYC)."]}